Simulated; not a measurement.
{"formula": "TiTaC", "space_group": "C2/m", "property": "relaxed structure and formation energy", "method": {"name": "r²SCAN", "program": "dft", "known_error": "On alloys and other crystals with few anions or none in our tests, it missed measured formation enthalpies by 0.05 eV per atom and volumes by 1.5% on average. Its competing phases and elements may have used any of our builds. Put on one zero, their energies agreed within 0.13 meV per atom in nine of ten, but about one magnetic run in fifty ended in another state."}, "notes": ["A learned potential took the relaxation's first steps, and DFT finished it. No distortion of lower symmetry was looked for, except any that an order of spins or orbitals brings, so the crystal may be unstable against one.", "The values with spin–orbit coupling rest on a further run, with no atom moved. All the others leave it out.", "The hull is built from a list of measured and predicted phases of these elements, in the same method. Most of those were relaxed by a learned potential and then loosely by DFT, which in a few left the potential's cell as it was.", "In our tests the cohesive energies of 22 transition metals missed by 0.4 eV per atom on average, and a compound carries its elements' errors in proportion.", "The states at the Fermi level are averaged over about 0.1 eV.", "The formation energy is relative to ω-Ti (lower in r²SCAN than its usual form), bcc Ta and graphite.", "Our list of phases has no other structure of this formula, so none was compared."], "structure": {"cell": {"a": 11.559, "b": 3.117, "c": 5.265, "beta": 122.07}, "sites": [["Ti", "4i", 0.1285, 0, 0.4422], ["Ta", "4i", 0.3768, 0, 0.0647], ["C", "4i", 0.2485, 0, 0.2478]], "relaxed_in": "r²SCAN", "before_relaxation": {"source": "a calculated one from the Alexandria database", "space_group": "C2/m", "cell": {"a": 11.115, "b": 3.071, "c": 5.369, "beta": 117.4}, "sites": [["Ti", "4i", 0.1274, 0, 0.4664], ["Ta", "4i", 0.3765, 0, 0.0366], ["C", "4i", 0.2504, 0, 0.2509]]}}, "values": {"formation_energy_eV_per_atom": -0.691, "energy_above_hull_meV_per_atom": 44, "cohesive_energy_eV_per_atom": 7.44, "band_gap_eV": 0.0, "states_at_fermi_level_per_eV_per_atom": 0.48, "unenhanced_sommerfeld_coefficient_mJ_per_K2_per_mol_of_atoms": 1.12, "density_g_per_cm3": 9.95, "volume_Å3_per_atom": 13.39, "magnetic_order": "none", "formation_energy_with_spin_orbit_eV_per_atom": -0.692, "band_gap_with_spin_orbit_eV": 0.0, "states_at_fermi_level_with_spin_orbit_per_eV_per_atom": 0.52, "dimensions_of_bonding": 3, "is_polar": false, "nearest_neighbours_Å": {"Ti–C": 2.12, "Ta–C": 2.16}, "neighbours": {"Ti": "3 C (1 at 2.12 and 2 at 2.16 Å), 7 Ta (2 at 2.95, 1 at 3.00 and 4 at 3.06 Å) and 5 Ti (2 at 2.98, 2 at 3.12 and 1 at 3.33 Å)", "Ta": "3 C (1 at 2.16 and 2 at 2.17 Å), 7 Ti (2 at 2.95, 1 at 3.00 and 4 at 3.06 Å) and 5 Ta (2 at 3.06, 2 at 3.12 and 1 at 3.26 Å)", "C": "3 Ti (1 at 2.12 and 2 at 2.16 Å) and 3 Ta (1 at 2.16 and 2 at 2.17 Å) [CTi₃Ta₃ octahedron]"}, "lowest_mixture_of_other_formulas": [{"formula": "Ti3C2", "space_group": "Fddd", "share_of_atoms": 0.556, "formation_energy_eV_per_atom": -0.903, "structure_is_from": "Alexandria"}, {"formula": "Ta2C", "space_group": "P-3m1", "share_of_atoms": 0.333, "formation_energy_eV_per_atom": -0.698, "structure_is_from": "the Materials Project"}, {"formula": "Ta", "space_group": "P-42_1m", "share_of_atoms": 0.111, "formation_energy_eV_per_atom": -0.01, "lies_below_the_elements_reference": true, "structure_is_from": "the Materials Project"}], "energy_above_that_mixture_meV_per_atom": 44}, "notes_on_the_results": {"notes": ["Through its 3 C, Ti shares edges with 2 Ti and 1 Ta, and corners with 2 Ti (Ti–C–Ti 93°) and 7 Ta. Through its 3 C, Ta shares edges with 1 Ti and 2 Ta, and corners with 7 Ti and 2 Ta (Ta–C–Ta 92°).", "No lower state came from starting with parallel or opposed spins."]}, "run_times": {"relaxation_and_ground_state": ["The learned potential PET-MAD, first guess at the structure, which DFT may not use (6 atoms): 11 s on 4 vCPUs (AMD EPYC).", "r²SCAN single point, 9 runs (6 atoms): from 7 s (432 k-points, light settings) to 21 s (1,152 k-points) on 4 vCPUs (AMD EPYC), summing to 1.9 min.", "r²SCAN single point, 4 runs (12 atoms, spin-polarised, light settings): from 9 s to 16 s (both of those: 216 k-points) on 16 vCPUs (AMD EPYC), summing to 48 s.", "r²SCAN relaxation (6 atoms, 480 k-points, 8 steps): 12 s on 16 vCPUs (AMD EPYC).", "r²SCAN single point with band energies (6 atoms, 648 k-points, bands at 811 k-points): 11 s on 16 vCPUs (AMD EPYC).", "r²SCAN single point with density of states (6 atoms, 243 k-points, 1,944-point k-mesh for the density of states): 10 s on 16 vCPUs (AMD EPYC).", "r²SCAN+SOC single point with density of states (6 atoms, 243 k-points, 1,944-point k-mesh for the density of states): 23 s on 16 vCPUs (AMD EPYC).", "Together these used 36 vCPU-minutes."]}}